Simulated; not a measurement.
{"material": "amorphous SiO₂/largely crystalline HfO₂ with an oxide layer of 75% Al and 25% Hg", "family": "dipole layers between amorphous silica and largely crystalline hafnia", "design": {"dopant": "Al", "codopant": "Hg", "share": 25}, "added_cations_1e14_per_cm2": {"Al": 5.44, "Hg": 1.81}, "method": "Learned potentials made this structure. NEP89 quenched the two films, and PET-MAD relaxed them, and then, with every mass set to 25 u, melted the middle of the stack at 5000 K, held it at 3200 K for 4.5 ps, cooled it to 1400 K in 9 ps and then to 100 K, and relaxed it. r²SCAN at 500 eV (PAW, Γ point, dipole correction) then relaxed it for up to 12 steps, towards 0.12 eV/Å. Atoms tagged 0 stayed where the potentials put them, and those tagged 2 moved as one body. The undoped stacks' and crystalline oxides' values were calculated beforehand in the DFT code, with the same PAW files. A threshold shift is the vacuum step of a blank, which is the same stack with a layer of HfO₂, less this stack's.", "check_against_measurements": "This method missed its check: for six elements, differences between mean shifts were 0.32 V off, where 0.25 was allowed and predicting no change gives 0.44. That supports a large change's direction, and not its size. The other quantities are unchecked. Measured with Al alone, in other stacks: +40 mV for each 10¹⁴/cm² (Suarez-Segovia et al., IEEE Electron Device Letters), and +0.12 V for 0.56 nm of its oxide (Zheng et al., IEEE Transactions on Electron Devices, 2022). No measured shift was compared for Hg.", "limits": "There is no silicon channel, gate metal or fixed charge, and the layer was put at the interface by hand. The potentials have no explicit long-range electrostatics. PET-MAD's energies favour large dipoles more than r²SCAN's do, so it probably exaggerates differences between layers. The slab's free faces can set its gap. The melt's height is fixed by an assumed volume for each oxide, which the added thickness mostly repeats.", "note": "This is one small glass. Its step scatters from glass to glass by 0.6 to 1.2 V, depending on the layer, so only the mean of many is a prediction. A state's shares are as the DFT code divides it among the atoms, and another division would give other shares.", "zero_of_the_shifts": "The blank only adds HfO₂ to HfO₂, which should shift nothing, yet its vacuum step lies 0.26 ± 0.05 V from that of the stack with no layer, for an unknown cause. So the zero of these shifts is unsure by about that much, and those from the blank were mostly more negative than the measured ones.", "threshold_shift_of_all_cells_V": {"mean": -0.363, "standard_error": 0.088, "cells": 101, "mean_from_the_stack_with_no_layer": -0.082}, "r2SCAN": {"vacuum_step_hafnia_less_silica_eV": -1.475, "slab_gap_eV": 3.561, "highest_filled_state_shares": {"Si": 0.01, "O": 0.85, "Hf": 0.01, "Al": 0.02, "Hg": 0.11}, "lowest_empty_state_shares": {"Si": 0.04, "O": 0.48, "Hf": 0.08, "Al": 0.01, "Hg": 0.39}, "threshold_shift_V": -0.547, "largest_force_left_eV_per_angstrom": 0.132, "dopants": {"Al": {"effective_coordination_number": 3.85, "oxygen_bond_angstrom": 1.785, "share_of_its_oxygens_on_Si": 0.32, "share_of_its_oxygens_on_Hf": 0.58}, "Hg": {"effective_coordination_number": 2.02, "oxygen_bond_angstrom": 1.993, "share_of_its_oxygens_on_Si": 0.75, "share_of_its_oxygens_on_Hf": 0.25}}, "Si_O_Si_bridges": 42, "oxygens_on_one_Si": 12, "O_O_bonds": 0}, "structure_from_the_learned_potentials": {"cell_angstrom": [10.5, 10.5, 29.0], "elements": "Si O O Si O O Si O O O O O O O O O O O Si Si O Si O O O O Si Si O O Si O O Si Si O Si O Si Si O O O O Si Si O O O O O O O Si Si O O O Si Si Si O O Si O O O Si O O O Si O Hf Hf O Hf O O O Hf O O Hf O O O O O O Hf Hf Hf O O O O Hf O Hf Hf O O Hf Hf O O Hf O Hf Hf O Hf O Hf O Hf O O O O O Hf O O Hf O O O Hf O O O O O O O O O O O Hf O Hf O O Al Hg Al O Hg Al O Al O O Al Al O O O O O", "tags": "1101100101110010011011110110010001000101000001111001001000110110100010101112221221122122211212112222111212211222211211112211221211212112212211121111111111111111111", "positions_angstrom": [[4.052, 10.241, 11.789], [3.265, 6.582, 10.081], [6.627, 9.704, 5.618], [9.061, 2.29, 11.851], [9.194, 5.982, 11.592], [6.718, 4.893, 7.811], [4.509, 2.993, 8.525], [5.896, 2.893, 9.331], [7.6, 8.615, 7.909], [10.253, 1.064, 12.303], [6.754, 6.537, 12.433], [6.766, 9.875, 10.111], [5.556, 5.339, 5.474], [1.045, 4.351, 6.135], [3.946, 9.856, 10.17], [8.348, 3.036, 8.475], [1.243, 9.675, 5.748], [7.314, 4.698, 10.438], [1.837, 6.376, 10.873], [0.204, 8.68, 6.525], [4.288, 9.122, 12.945], [6.923, 0.326, 11.43], [2.595, 0.397, 12.22], [0.895, 7.604, 10.381], [4.457, 6.346, 7.594], [7.835, 1.62, 11.03], [6.709, 6.753, 14.025], [7.862, 9.688, 6.694], [9.864, 2.401, 6.438], [1.25, 4.928, 10.434], [4.021, 10.445, 8.634], [7.293, 3.114, 6.026], [2.915, 6.08, 5.501], [0.776, 3.438, 10.083], [3.371, 5.82, 8.657], [4.822, 3.277, 6.945], [7.117, 3.914, 9.055], [9.822, 3.241, 10.801], [1.555, 5.878, 6.391], [7.667, 6.115, 11.136], [3.652, 4.265, 9.074], [3.831, 10.454, 5.514], [1.917, 5.953, 7.972], [3.85, 1.557, 8.724], [6.113, 4.17, 6.473], [1.248, 0.844, 11.448], [7.235, 7.223, 10.035], [9.919, 7.659, 16.254], [5.386, 0.706, 11.859], [1.891, 1.73, 6.367], [5.171, 9.845, 7.652], [1.638, 2.283, 10.835], [8.015, 0.734, 7.183], [0.844, 2.901, 6.871], [0.369, 8.876, 16.615], [9.223, 9.119, 6.016], [2.683, 10.059, 7.799], [0.941, 3.118, 8.485], [0.23, 8.912, 9.726], [7.674, 8.676, 9.524], [2.395, 0.167, 6.312], [1.966, 6.451, 12.48], [7.768, 10.071, 12.568], [8.362, 2.306, 7.004], [0.891, 10.258, 10.32], [4.749, 7.971, 5.595], [0.517, 7.113, 6.133], [4.431, 6.442, 5.98], [9.167, 8.943, 10.109], [0.293, 8.938, 8.132], [8.511, 2.73, 13.281], [5.069, 9.499, 6.053], [3.069, 0.715, 15.9], [6.201, 1.975, 19.401], [1.27, 9.094, 19.428], [3.706, 9.1, 21.706], [4.824, 7.352, 21.995], [6.189, 0.349, 23.468], [6.548, 8.328, 14.513], [3.705, 5.605, 21.707], [4.822, 0.35, 21.993], [0.407, 10.251, 15.863], [7.552, 0.437, 18.903], [7.487, 9.094, 23.096], [3.706, 2.103, 21.705], [10.043, 9.341, 18.086], [8.957, 5.598, 21.707], [6.233, 2.095, 21.509], [8.632, 0.344, 23.518], [7.692, 3.301, 19.167], [9.052, 7.231, 18.067], [2.239, 9.099, 23.1], [1.355, 5.618, 19.359], [3.382, 3.852, 23.519], [10.333, 7.34, 19.755], [2.412, 3.839, 19.729], [8.631, 3.843, 23.517], [4.821, 3.853, 21.993], [8.636, 7.346, 23.524], [7.484, 2.094, 23.094], [6.508, 4.932, 16.188], [5.574, 10.327, 15.633], [4.653, 9.312, 17.923], [2.236, 2.101, 23.095], [3.759, 3.765, 17.964], [0.94, 3.851, 23.469], [8.958, 9.094, 21.706], [3.676, 7.47, 17.603], [2.428, 7.433, 19.5], [10.076, 7.346, 21.998], [10.072, 3.846, 21.994], [0.987, 9.089, 21.516], [7.487, 5.595, 23.096], [2.152, 0.349, 19.105], [6.261, 9.134, 19.2], [3.388, 7.353, 23.526], [1.234, 2.139, 19.429], [7.801, 5.508, 17.821], [4.893, 3.858, 16.331], [5.256, 0.261, 19.999], [6.235, 9.092, 21.512], [6.194, 7.346, 23.469], [1.286, 1.468, 16.178], [10.278, 0.419, 19.987], [6.19, 3.849, 23.467], [2.236, 5.601, 23.099], [4.84, 1.795, 17.924], [0.983, 2.094, 21.511], [5.151, 3.947, 19.612], [9.163, 3.803, 18.022], [6.234, 5.596, 21.511], [8.368, 0.45, 15.047], [0.984, 5.595, 21.513], [10.325, 3.743, 19.797], [8.028, 3.362, 16.21], [3.382, 0.352, 23.518], [8.956, 2.094, 21.703], [2.775, 5.569, 17.778], [0.945, 7.346, 23.474], [0.941, 0.351, 23.468], [7.581, 7.474, 19.506], [6.333, 5.839, 19.372], [5.074, 7.382, 19.782], [10.072, 0.345, 21.994], [10.32, 9.08, 13.71], [10.099, 1.827, 17.841], [9.264, 0.4, 18.578], [3.604, 6.2, 13.58], [9.203, 10.35, 13.503], [7.767, 5.994, 14.945], [9.817, 7.442, 12.786], [7.216, 9.633, 15.731], [7.474, 8.814, 17.291], [4.79, 9.03, 14.629], [5.381, 5.896, 14.53], [10.334, 5.509, 17.959], [4.417, 0.366, 16.927], [8.809, 2.329, 14.968], [1.761, 8.477, 17.352], [0.052, 2.453, 15.066], [3.876, 7.943, 15.662], [2.054, 2.734, 17.558], [5.395, 6.135, 17.565]]}, "structure_after_r2SCAN": {"cell_angstrom": [10.5, 10.5, 29.0], "elements": "Si O O Si O O Si O O O O O O O O O O O Si Si O Si O O O O Si Si O O Si O O Si Si O Si O Si Si O O O O Si Si O O O O O O O Si Si O O O Si Si Si O O Si O O O Si O O O Si O Hf Hf O Hf O O O Hf O O Hf O O O O O O Hf Hf Hf O O O O Hf O Hf Hf O O Hf Hf O O Hf O Hf Hf O Hf O Hf O Hf O O O O O Hf O O Hf O O O Hf O O O O O O O O O O O Hf O Hf O O Al Hg Al O Hg Al O Al O O Al Al O O O O O", "tags": "1101100101110010011011110110010001000101000001111001001000110110100010101112221221122122211212112222111212211222211211112211221211212112212211121111111111111111111", "positions_angstrom": [[4.146, 10.268, 11.74], [3.282, 6.612, 10.064], [6.627, 9.704, 5.618], [9.106, 2.236, 11.71], [9.247, 5.764, 11.793], [6.718, 4.893, 7.811], [4.509, 2.993, 8.525], [5.892, 2.903, 9.335], [7.6, 8.615, 7.909], [10.341, 1.061, 12.187], [6.819, 6.723, 12.191], [6.778, 9.656, 10.205], [5.556, 5.339, 5.474], [1.045, 4.351, 6.135], [3.989, 9.851, 10.149], [8.348, 3.036, 8.475], [1.243, 9.675, 5.748], [7.352, 4.653, 10.453], [1.858, 6.418, 10.857], [0.204, 8.68, 6.525], [4.399, 9.121, 12.85], [7.012, 0.247, 11.398], [2.711, 0.461, 12.186], [0.884, 7.623, 10.365], [4.457, 6.346, 7.594], [7.926, 1.502, 10.877], [6.842, 6.85, 13.791], [7.862, 9.688, 6.694], [9.864, 2.401, 6.438], [1.266, 4.968, 10.43], [4.021, 10.445, 8.634], [7.293, 3.114, 6.026], [2.915, 6.08, 5.501], [0.83, 3.47, 10.066], [3.371, 5.82, 8.657], [4.822, 3.277, 6.945], [7.117, 3.914, 9.055], [9.859, 3.223, 10.706], [1.555, 5.878, 6.391], [7.84, 6.05, 11.1], [3.652, 4.265, 9.074], [3.831, 10.454, 5.514], [1.917, 5.953, 7.972], [3.85, 1.557, 8.724], [6.113, 4.17, 6.473], [1.368, 0.88, 11.391], [7.74, 7.088, 9.877], [10.147, 7.797, 15.883], [5.492, 0.712, 11.799], [1.891, 1.73, 6.367], [5.171, 9.845, 7.652], [1.723, 2.345, 10.825], [8.015, 0.734, 7.183], [0.844, 2.901, 6.871], [0.646, 8.979, 16.255], [9.223, 9.119, 6.016], [2.683, 10.059, 7.799], [0.941, 3.118, 8.485], [0.296, 8.978, 9.722], [7.818, 8.638, 9.51], [2.395, 0.167, 6.312], [2.021, 6.516, 12.458], [7.89, 10.097, 12.571], [8.362, 2.306, 7.004], [1.066, 10.292, 10.251], [4.749, 7.971, 5.595], [0.517, 7.113, 6.133], [4.431, 6.442, 5.98], [9.244, 9.158, 10.098], [0.293, 8.938, 8.132], [8.542, 2.688, 13.125], [5.069, 9.499, 6.053], [3.345, 0.777, 15.586], [6.488, 2.111, 19.049], [1.522, 9.233, 19.055], [4.003, 9.212, 21.336], [5.12, 7.464, 21.625], [6.485, 0.461, 23.098], [6.722, 8.39, 14.357], [4.001, 5.718, 21.337], [5.118, 0.463, 21.623], [0.748, 10.358, 15.508], [7.86, 0.673, 18.459], [7.784, 9.206, 22.726], [4.003, 2.215, 21.335], [10.301, 9.478, 17.698], [9.253, 5.71, 21.337], [6.529, 2.207, 21.139], [8.928, 0.457, 23.148], [7.846, 3.719, 18.895], [9.292, 7.362, 17.718], [2.535, 9.211, 22.73], [1.607, 5.752, 19.005], [3.679, 3.965, 23.149], [10.612, 7.478, 19.387], [2.664, 3.977, 19.377], [8.928, 3.955, 23.147], [5.118, 3.966, 21.623], [8.933, 7.459, 23.154], [7.78, 2.206, 22.724], [6.727, 4.918, 15.83], [5.816, 10.434, 15.425], [4.891, 9.428, 17.666], [2.532, 2.213, 22.725], [4.068, 3.951, 17.615], [1.236, 3.964, 23.099], [9.255, 9.206, 21.336], [3.966, 7.52, 17.429], [2.699, 7.558, 19.209], [10.372, 7.458, 21.628], [10.368, 3.958, 21.624], [1.284, 9.202, 21.146], [7.783, 5.708, 22.726], [2.415, 0.484, 18.66], [6.531, 9.2, 18.879], [3.684, 7.466, 23.156], [1.533, 2.287, 19.049], [8.072, 5.672, 17.371], [5.116, 3.844, 15.916], [5.598, 0.39, 19.639], [6.531, 9.205, 21.142], [6.491, 7.459, 23.099], [1.585, 1.606, 15.831], [10.562, 0.52, 19.606], [6.486, 3.962, 23.097], [2.532, 5.714, 22.729], [5.085, 1.938, 17.637], [1.279, 2.207, 21.141], [5.364, 4.023, 19.339], [9.403, 3.968, 17.711], [6.53, 5.709, 21.141], [8.661, 0.467, 14.913], [1.281, 5.707, 21.143], [10.573, 3.846, 19.439], [8.26, 3.386, 15.973], [3.679, 0.465, 23.148], [9.252, 2.206, 21.333], [2.962, 5.695, 17.434], [1.241, 7.458, 23.104], [1.237, 0.463, 23.098], [7.868, 7.505, 19.2], [6.699, 5.807, 19.02], [5.367, 7.458, 19.362], [10.369, 0.458, 21.624], [10.576, 9.086, 13.384], [10.393, 1.986, 17.481], [9.567, 0.549, 18.182], [3.719, 6.289, 13.47], [9.428, 10.333, 13.345], [7.947, 6.03, 14.598], [9.94, 7.339, 12.799], [7.432, 9.717, 15.499], [7.697, 8.877, 17.045], [4.977, 9.122, 14.497], [5.545, 5.961, 14.304], [10.573, 5.627, 17.609], [4.639, 0.488, 16.694], [9.046, 2.338, 14.758], [1.995, 8.528, 17.051], [0.284, 2.534, 14.728], [4.14, 7.973, 15.495], [2.359, 2.888, 17.187], [5.564, 5.942, 17.322]]}, "run_times": ["melt and quench of 2 cells with the learned potential PET-MAD, 64 runs (163 atoms): 2,232 to 5,127 s each on 4 vCPUs (AMD EPYC, Intel Xeon).", "r²SCAN relaxation, 123 runs (163 atoms): 96 to 1,731 s each on 16 vCPUs (AMD EPYC, Intel Xeon).", "HSE06 single point, 3 runs (163 atoms): 412 to 767 s each on 16 vCPUs (AMD EPYC, Intel Xeon)."]}